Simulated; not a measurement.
{"formula": "Ca2Au7In", "space_group": "P-4m2", "property": "plasma frequency and Fermi velocity", "method": {"name": "r²SCAN", "program": "The DFT code and BoltzTraP2 26.3.1", "known_error": "In our tests on 28 metals, its plasma frequencies missed the measured ones by 13% in the median and were mostly too high, most of all in the magnets Fe and FeSn, at 1.7 and 2.6 times the measured."}, "notes": ["BoltzTraP2 interpolated the bands from 612 irreducible k-points. The sums over the Fermi surface are at 300 K, without spin–orbit coupling. The plasma frequency is Drude's, unscreened. All electrons are taken to have one mean free path λ, which isn't calculated. Correlations that make electrons heavier are left out."], "structure": {"cell": {"a": 4.025, "c": 13.376}, "sites": [["Ca", "2g", 0, 0.5, 0.241], ["Au", "1a", 0, 0, 0], ["Au", "1b", 0.5, 0.5, 0], ["Au", "1c", 0.5, 0.5, 0.5], ["Au", "2g", 0, 0.5, 0.6521], ["Au", "2g", 0, 0.5, 0.8514], ["In", "1d", 0, 0, 0.5]], "relaxed_in": "r²SCAN", "starting_structure": "a calculated one from the Alexandria database"}, "values": {"plasma_frequency_eV": 4.75, "rms_fermi_velocity_1e5_m_per_s": 8.04, "resistivity_times_mean_free_path_1e-16_ohm_m2": 18.5, "lowest_plasma_frequency_eV": 4.66, "highest_plasma_frequency_eV": 4.93, "resistivity_times_mean_free_path_along_best_axis_1e-16_ohm_m2": 16.4, "resistivity_times_mean_free_path_along_worst_axis_1e-16_ohm_m2": 19.7}, "ground_state": {"method": "r²SCAN", "program": "dft", "energy_above_hull_meV_per_atom": 52, "magnetic_order": "none"}, "notes_on_the_results": {"notes": ["The plasma frequency is 4.66 eV in the ab plane and 4.93 along c, with a root mean square of 4.75. On their own k-mesh, these sums have 0.29 states per eV and atom at the Fermi level.", "The resistivity times λ is 19.7 × 10⁻¹⁶ Ω m² in the ab plane and 16.4 along c, with a harmonic mean of 18.5."]}, "run_times": {"this_property": ["r²SCAN single point with band energies (10 atoms, 196 k-points, bands at 45 k-points): 30 s on 4 vCPUs (AMD EPYC).", "r²SCAN single point with band energies, 6 runs (10 atoms, 196 k-points): from 18 s (bands at 110 k-points) to 43 s (bands at 320 k-points) on 16 vCPUs, summing to 3.0 min.", "BoltzTraP2, band interpolation and Boltzmann transport, 4 runs (10 atoms, 8 bands): from 10 s (45 irreducible k-points) to 17 s (243 irreducible k-points) on 4 vCPUs (Intel Xeon), summing to 56 s.", "Together these used 53 vCPU-minutes."]}}